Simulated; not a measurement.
{"series": "Loss of Cl from SiClₙ(NH2)₄₋ₙ as a radical, in the gas", "what_changes": "the number of Cl ligands, n", "about": "These values are gathered from the members' own records, and the series may have further members that aren't given here. A pair of members is compared in the methods that have both. The methods disagree on it if two put it in opposite orders, each by more than any stated margin, and it's otherwise too close to tell if one is within that margin. Signs are counted likewise. A percentage is null where the mean size is within the margin. Agreement between methods doesn't show that they're right.", "quantities": [{"quantity": "the reaction's enthalpy at 298 K, in kJ/mol", "methods_and_checks": ["Single points, in Gaussian bases, on PBE0-D3(BJ) structures, with shared vibrational and spin–orbit terms. CCSD(T) is in a triple-zeta basis, with MP2's correction to quadruple zeta. A member may never have been made. The check that follows covers only the members that are marked as within it. On 36 measured main-group bond enthalpies (nearly all to H, halogens or alkyls, and none of them to Ga or In), ωB97M-V is off by a mean of 10 kJ/mol (3.1%), and passes the marks that were set beforehand."], "members": [{"member": "SiCl(NH2)3", "note": "It's within the check.", "ωB97M-V": 507.7, "PBE0-D3(BJ)": 487.2, "r²SCAN-D4": 486.0, "ωB97M(2)": 502.1, "CCSD(T)": 495.2}, {"member": "SiCl2(NH2)2", "note": "It's within the check.", "ωB97M-V": 490.9, "PBE0-D3(BJ)": 470.5, "r²SCAN-D4": 469.0, "ωB97M(2)": 484.8, "CCSD(T)": 478.2}, {"member": "SiCl3(NH2)", "note": "It's within the check.", "ωB97M-V": 471.0, "PBE0-D3(BJ)": 451.9, "r²SCAN-D4": 449.5, "ωB97M(2)": 466.4, "CCSD(T)": 460.1}, {"member": "SiCl4", "note": "It's within the check.", "ωB97M-V": 462.3, "PBE0-D3(BJ)": 443.7, "r²SCAN-D4": 441.7, "ωB97M(2)": 458.3, "CCSD(T)": 452.2}], "agreement": {"margin": 4.0, "all methods": {"on_each_member's_sign": {"agree": 4, "disagree": 0}, "on_each_pair's_order": {"agree": 6, "disagree": 0}}, "PBE0-D3(BJ) against ωB97M-V": {"on_each_member's_sign": {"agree": 4, "disagree": 0}, "on_each_pair's_order": {"agree": 6, "disagree": 0}, "mean_difference": -19.7, "mean_absolute_difference_as_percent_of_the_mean_size": 4.1, "mean_absolute_difference_in_changes_between_members_as_percent_of_their_mean_size": 4.5}, "r²SCAN-D4 against ωB97M-V": {"on_each_member's_sign": {"agree": 4, "disagree": 0}, "on_each_pair's_order": {"agree": 6, "disagree": 0}, "mean_difference": -21.4, "mean_absolute_difference_as_percent_of_the_mean_size": 4.4, "mean_absolute_difference_in_changes_between_members_as_percent_of_their_mean_size": 2.6}, "ωB97M(2) against ωB97M-V": {"on_each_member's_sign": {"agree": 4, "disagree": 0}, "on_each_pair's_order": {"agree": 6, "disagree": 0}, "mean_difference": -5.07, "mean_absolute_difference_as_percent_of_the_mean_size": 1.1, "mean_absolute_difference_in_changes_between_members_as_percent_of_their_mean_size": 4.7}, "CCSD(T) against ωB97M-V": {"on_each_member's_sign": {"agree": 4, "disagree": 0}, "on_each_pair's_order": {"agree": 6, "disagree": 0}, "mean_difference": -11.5, "mean_absolute_difference_as_percent_of_the_mean_size": 2.4, "mean_absolute_difference_in_changes_between_members_as_percent_of_their_mean_size": 6.0}}}, {"quantity": "the length of the bond that breaks, in Å", "methods_and_checks": ["Relaxed in PBE0-D3(BJ), in the DFT code. On 33 measured gas-phase bond lengths, PBE0-D3(BJ) is off by a mean of 0.009 Å (0.5%), and passes the marks that were set beforehand."], "members": [{"member": "SiCl(NH2)3", "PBE0-D3(BJ)": 2.075}, {"member": "SiCl2(NH2)2", "PBE0-D3(BJ)": 2.057}, {"member": "SiCl3(NH2)", "PBE0-D3(BJ)": 2.043}, {"member": "SiCl4", "PBE0-D3(BJ)": 2.022}]}]}